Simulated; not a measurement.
{"material": "amorphous SiO₂/largely crystalline HfO₂ with an oxide layer of 50% Gd and 50% Sm", "family": "dipole layers between amorphous silica and largely crystalline hafnia", "design": {"dopant": "Sm", "codopant": "Gd", "share": 50}, "added_cations_1e14_per_cm2": {"Gd": 3.63, "Sm": 3.63}, "method": "Learned potentials made this structure. NEP89 quenched the two films, and PET-MAD relaxed them, and then, with every mass set to 25 u, melted the middle of the stack at 5000 K, held it at 3200 K for 4.5 ps, cooled it to 1400 K in 9 ps and then to 100 K, and relaxed it. r²SCAN in VASP at 420 eV (PAW, Γ point, dipole correction) then relaxed it for up to 12 steps, towards 0.12 eV/Å. Atoms tagged 0 stayed where the potentials put them, and those tagged 2 moved as one body. A threshold shift is the vacuum step of a blank, which is the same stack with a layer of HfO₂, less this stack's. The learned potential is poor for open 4f shells, so it melted Y in place of Gd, and only the DFT relaxation tells the two apart. There Gd is trivalent, with its 4f electrons held in the core, so their levels are left out of the gap. The learned potential is poor for open 4f shells, so it melted Y in place of Sm, and only the DFT relaxation tells the two apart. There Sm is trivalent, with its 4f electrons held in the core, so their levels are left out of the gap. Our DFT code has no PAW file of Eu, Gd or Yb with 4f in the core, so VASP calculated these cells. The undoped ones are our DFT code's.", "check_against_measurements": "This method missed its check: for six elements, differences between mean shifts were 0.32 V off, where 0.25 was allowed and predicting no change gives 0.44. That supports a large change's direction, and not its size. The other quantities are unchecked. Measured with Gd alone, in other stacks: about −0.35 V from a cap of unknown dose, though +0.11 V without the gate's silicon overlayer (Caraveo-Frescas et al., Applied Physics Letters, 2012). No measured shift was compared for Sm.", "limits": "There is no silicon channel, gate metal or fixed charge, and the layer was put at the interface by hand. The potentials have no explicit long-range electrostatics. PET-MAD's energies favour large dipoles more than r²SCAN's do, so it probably exaggerates differences between layers. The slab's free faces can set its gap. The melt's height is fixed by an assumed volume for each oxide, which the added thickness mostly repeats.", "note": "This is one small glass. Its step scatters from glass to glass by 0.6 to 1.2 V, depending on the layer, so only the mean of many is a prediction. A state's shares are of its weight inside VASP's PAW spheres, and another division would give other shares.", "caution": "Some of these results are doubtful; see the notes after them.", "zero_of_the_shifts": "The blank only adds HfO₂ to HfO₂, which should shift nothing, yet its vacuum step lies 0.26 ± 0.05 V from that of the stack with no layer, for an unknown cause. So the zero of these shifts is unsure by about that much, and those from the blank were mostly more negative than the measured ones.", "threshold_shift_of_all_cells_V": {"mean": -0.564, "standard_error": 0.083, "cells": 127, "mean_from_the_stack_with_no_layer": -0.296}, "r2SCAN": {"vacuum_step_hafnia_less_silica_eV": -0.132, "slab_gap_eV": 4.133, "highest_filled_state_shares": {"O": 0.94, "Si": 0.0, "Hf": 0.06, "Sm": 0.0, "Gd": 0.0}, "lowest_empty_state_shares": {"O": 0.36, "Si": 0.15, "Hf": 0.2, "Sm": 0.17, "Gd": 0.12}, "threshold_shift_V": -1.723, "largest_force_left_eV_per_angstrom": 0.214, "dopants": {"Gd": {"effective_coordination_number": 6.08, "oxygen_bond_angstrom": 2.315, "share_of_its_oxygens_on_Si": 0.3, "share_of_its_oxygens_on_Hf": 0.75}, "Sm": {"effective_coordination_number": 6.24, "oxygen_bond_angstrom": 2.363, "share_of_its_oxygens_on_Si": 0.12, "share_of_its_oxygens_on_Hf": 0.96}}, "Si_O_Si_bridges": 44, "oxygens_on_one_Si": 8, "O_O_bonds": 0}, "structure_from_the_learned_potentials": {"cell_angstrom": [10.5, 10.5, 29.0], "elements": "O O O O O O O O O O Si O O Si O Si O Si Si Si O O Si O Si Si O O O O O O O O O Si Si Si Si O O O O Si Si Si Si O O O O O O Si O Si Si Si O Si Si O O O Si O O O O O O O Hf O O Hf O O O Hf Hf O Hf O Hf Hf Hf Hf O Hf O O Hf O O O Hf Hf Hf O O O O O O O O O O O O Hf Hf O Hf Hf O O O Hf O O Hf O O O O O Hf O O O O O O Hf O O Hf O O O O Hf Sm O Sm O O O Sm O O O Gd Gd Gd Sm O O Gd O O O", "tags": "00000010100110011001011100111000000101111111001101010010101110101011111111121122221111221121212211222221111222121122121111112121212212212211222211111111111111111111", "positions_angstrom": [[5.554, 1.892, 6.097], [6.562, 4.452, 5.589], [10.26, 9.547, 7.534], [0.335, 1.472, 8.653], [4.855, 10.169, 7.462], [3.696, 0.195, 5.121], [8.537, 4.703, 11.632], [0.95, 10.071, 5.208], [2.497, 2.352, 14.524], [6.982, 8.707, 7.562], [5.445, 3.518, 6.391], [4.703, 1.606, 17.713], [4.528, 0.996, 11.405], [2.313, 3.588, 6.025], [0.058, 5.784, 7.8], [3.518, 7.071, 9.301], [0.123, 2.473, 13.496], [0.138, 5.9, 6.186], [1.889, 1.726, 8.257], [6.312, 4.623, 14.434], [4.656, 7.613, 8.367], [2.381, 6.548, 8.287], [1.766, 7.028, 13.224], [8.2, 3.756, 9.206], [2.177, 0.62, 5.581], [10.296, 10.442, 8.863], [7.315, 6.975, 12.457], [1.81, 1.307, 11.801], [10.272, 2.871, 10.916], [8.821, 9.131, 5.504], [3.919, 3.954, 5.933], [5.776, 3.847, 7.981], [0.394, 7.495, 5.836], [2.238, 0.575, 7.189], [6.264, 9.827, 5.321], [5.496, 10.144, 11.351], [7.304, 8.705, 5.949], [3.169, 1.819, 11.042], [1.034, 6.018, 9.018], [2.378, 5.641, 12.394], [8.816, 0.084, 9.59], [6.532, 5.478, 10.19], [2.889, 8.272, 10.194], [2.797, 4.892, 10.999], [7.601, 5.665, 6.031], [6.919, 4.729, 8.785], [8.362, 0.595, 11.08], [4.918, 9.254, 12.558], [7.612, 5.646, 7.654], [3.9, 5.827, 10.273], [9.173, 5.46, 5.585], [7.089, 10.344, 11.764], [2.057, 3.175, 7.572], [10.387, 9.056, 5.992], [9.707, 0.522, 12.011], [5.102, 0.3, 5.977], [7.131, 5.554, 11.76], [5.566, 8.991, 8.327], [1.495, 4.806, 10.008], [0.256, 1.792, 12.06], [8.742, 3.407, 10.689], [7.103, 7.134, 5.494], [6.196, 4.663, 12.798], [1.957, 2.213, 5.159], [1.322, 8.408, 10.616], [1.336, 4.87, 5.675], [5.613, 9.516, 9.86], [5.06, 8.537, 15.351], [3.321, 3.414, 11.381], [0.456, 7.183, 9.991], [2.927, 1.628, 9.468], [0.764, 9.769, 9.985], [3.73, 2.538, 16.001], [9.887, 8.472, 17.988], [8.392, 5.459, 17.54], [1.289, 7.132, 22.347], [3.449, 8.44, 17.38], [7.193, 2.672, 17.269], [8.289, 5.767, 23.823], [10.039, 4.467, 23.451], [4.792, 1.883, 22.35], [4.792, 5.764, 23.819], [9.974, 2.164, 19.616], [10.133, 3.633, 18.407], [8.778, 10.189, 16.903], [8.862, 3.762, 16.679], [6.537, 9.716, 23.449], [6.542, 4.471, 23.45], [1.509, 6.862, 16.759], [6.3, 9.049, 19.973], [6.538, 8.243, 22.057], [4.714, 0.763, 15.122], [1.288, 1.881, 22.351], [1.36, 7.596, 20.238], [1.288, 8.572, 23.872], [8.287, 0.514, 23.826], [3.148, 8.129, 19.398], [8.168, 7.309, 17.982], [10.037, 9.718, 23.45], [3.04, 2.993, 22.065], [10.04, 2.993, 22.063], [8.286, 8.573, 23.869], [4.793, 3.324, 23.876], [0.614, 6.321, 14.029], [8.2, 8.079, 20.056], [4.648, 1.966, 20.249], [1.308, 1.66, 20.241], [4.786, 0.514, 23.822], [10.039, 8.243, 22.06], [3.039, 8.244, 22.06], [3.023, 4.529, 16.048], [8.289, 7.131, 22.344], [3.993, 4.718, 19.911], [8.088, 2.184, 20.227], [4.788, 7.132, 22.345], [3.04, 4.467, 23.452], [1.77, 9.758, 18.735], [1.29, 5.763, 23.82], [2.237, 9.936, 15.369], [6.324, 2.274, 19.056], [6.864, 0.097, 18.738], [9.088, 1.61, 16.001], [1.328, 8.81, 16.884], [2.195, 1.719, 17.204], [8.29, 3.324, 23.876], [3.312, 6.079, 18.65], [10.036, 5.715, 21.864], [10.36, 9.835, 15.838], [8.289, 1.881, 22.351], [4.865, 7.457, 20.308], [1.289, 3.321, 23.879], [3.032, 0.466, 21.865], [5.351, 3.412, 14.965], [3.039, 5.716, 21.865], [10.035, 0.465, 21.866], [3.03, 1.251, 19.106], [4.789, 8.572, 23.873], [6.536, 0.466, 21.865], [3.844, 9.599, 14.264], [9.69, 0.532, 18.599], [1.286, 0.513, 23.824], [6.541, 5.716, 21.862], [6.542, 2.994, 22.062], [3.038, 9.719, 23.45], [0.765, 1.327, 15.451], [4.341, 9.878, 19.425], [1.489, 4.802, 17.658], [7.829, 2.129, 11.138], [5.93, 6.05, 15.091], [3.0, 7.56, 14.137], [10.364, 9.239, 19.962], [0.253, 3.881, 15.943], [6.307, 8.089, 18.183], [1.328, 8.261, 12.228], [1.339, 4.25, 14.164], [6.957, 7.941, 14.394], [5.265, 9.939, 17.163], [6.927, 1.809, 15.164], [5.685, 4.195, 19.184], [8.174, 8.09, 16.173], [3.847, 6.658, 16.144], [2.767, 3.506, 19.052], [7.096, 10.302, 15.797], [7.786, 4.03, 14.887]]}, "structure_after_r2SCAN": {"cell_angstrom": [10.5, 10.5, 29.0], "elements": "O O O O O O O O O O Si O O Si O Si O Si Si Si O O Si O Si Si O O O O O O O O O Si Si Si Si O O O O Si Si Si Si O O O O O O Si O Si Si Si O Si Si O O O Si O O O O O O O Hf O O Hf O O O Hf Hf O Hf O Hf Hf Hf Hf O Hf O O Hf O O O Hf Hf Hf O O O O O O O O O O O O Hf Hf O Hf Hf O O O Hf O O Hf O O O O O Hf O O O O O O Hf O O Hf O O O O Hf Sm O Sm O O O Sm O O O Gd Gd Gd Sm O O Gd O O O", "tags": "00000010100110011001011100111000000101111111001101010010101110101011111111121122221111221121212211222221111222121122121111112121212212212211222211111111111111111111", "positions_angstrom": [[5.554, 1.892, 6.097], [6.562, 4.452, 5.589], [10.26, 9.547, 7.534], [0.335, 1.472, 8.653], [4.855, 10.169, 7.462], [3.696, 0.195, 5.121], [8.5, 4.654, 11.613], [0.95, 10.071, 5.208], [2.413, 2.16, 14.43], [6.982, 8.707, 7.562], [5.445, 3.518, 6.391], [4.497, 1.39, 17.656], [4.503, 0.973, 11.396], [2.313, 3.588, 6.025], [0.058, 5.784, 7.8], [3.525, 7.046, 9.304], [0.029, 2.394, 13.449], [0.138, 5.9, 6.186], [1.889, 1.726, 8.257], [6.207, 4.497, 14.348], [4.656, 7.613, 8.367], [2.386, 6.53, 8.283], [1.602, 6.97, 13.164], [8.177, 3.724, 9.189], [2.177, 0.62, 5.581], [10.296, 10.442, 8.863], [7.277, 6.942, 12.392], [1.768, 1.25, 11.756], [10.237, 2.803, 10.878], [8.821, 9.131, 5.504], [3.919, 3.954, 5.933], [5.776, 3.847, 7.981], [0.394, 7.495, 5.836], [2.238, 0.575, 7.189], [6.264, 9.827, 5.321], [5.444, 10.104, 11.359], [7.304, 8.705, 5.949], [3.138, 1.795, 11.048], [1.038, 5.994, 9.014], [2.317, 5.643, 12.344], [8.794, 0.057, 9.565], [6.521, 5.481, 10.158], [2.882, 8.245, 10.196], [2.77, 4.866, 10.993], [7.601, 5.665, 6.031], [6.919, 4.729, 8.785], [8.32, 0.546, 11.057], [4.832, 9.209, 12.538], [7.612, 5.646, 7.654], [3.889, 5.786, 10.261], [9.173, 5.46, 5.585], [7.036, 10.339, 11.797], [2.057, 3.175, 7.572], [10.387, 9.056, 5.992], [9.667, 0.445, 11.976], [5.102, 0.3, 5.977], [7.097, 5.517, 11.73], [5.566, 8.991, 8.327], [1.485, 4.762, 9.977], [0.214, 1.724, 12.025], [8.718, 3.367, 10.672], [7.103, 7.134, 5.494], [6.135, 4.596, 12.707], [1.957, 2.213, 5.159], [1.309, 8.396, 10.6], [1.336, 4.87, 5.675], [5.624, 9.513, 9.859], [4.868, 8.397, 15.257], [3.276, 3.386, 11.399], [0.458, 7.162, 9.978], [2.926, 1.624, 9.464], [0.771, 9.759, 9.959], [3.663, 2.379, 15.856], [9.708, 8.247, 17.882], [8.189, 5.215, 17.408], [1.086, 6.848, 22.259], [3.282, 8.257, 17.298], [6.995, 2.416, 17.166], [8.085, 5.483, 23.734], [9.836, 4.183, 23.363], [4.588, 1.599, 22.262], [4.588, 5.48, 23.731], [9.748, 1.932, 19.532], [9.88, 3.381, 18.324], [8.584, 9.955, 16.78], [8.641, 3.504, 16.586], [6.334, 9.432, 23.361], [6.338, 4.187, 23.362], [1.352, 6.645, 16.627], [6.164, 8.704, 19.847], [6.334, 7.96, 21.969], [4.592, 0.612, 15.02], [1.085, 1.598, 22.263], [1.223, 7.281, 20.132], [1.084, 8.288, 23.784], [8.084, 0.23, 23.738], [2.98, 7.905, 19.277], [8.012, 7.039, 17.908], [9.834, 9.434, 23.362], [2.837, 2.709, 21.977], [9.836, 2.71, 21.975], [8.083, 8.289, 23.781], [4.589, 3.04, 23.788], [0.394, 6.23, 13.843], [8.027, 7.683, 19.976], [4.555, 1.633, 20.16], [1.09, 1.47, 20.147], [4.582, 0.23, 23.734], [9.836, 7.959, 21.972], [2.836, 7.961, 21.972], [2.897, 4.345, 15.898], [8.085, 6.848, 22.256], [4.066, 4.824, 19.826], [7.873, 1.879, 20.136], [4.585, 6.848, 22.257], [2.837, 4.183, 23.364], [1.61, 9.485, 18.623], [1.086, 5.479, 23.732], [2.156, 9.856, 15.442], [6.176, 2.035, 18.941], [6.818, -0.288, 18.575], [8.851, 1.394, 15.839], [1.152, 8.575, 16.793], [2.049, 1.933, 17.207], [8.087, 3.04, 23.788], [3.252, 5.892, 18.394], [9.833, 5.431, 21.776], [10.199, 9.607, 15.744], [8.086, 1.597, 22.263], [4.621, 6.918, 20.216], [1.085, 3.037, 23.791], [2.828, 0.182, 21.777], [5.22, 3.271, 14.806], [2.836, 5.432, 21.777], [9.831, 0.181, 21.778], [2.86, 1.424, 19.079], [4.585, 8.288, 23.785], [6.333, 0.182, 21.777], [3.65, 9.465, 14.219], [9.567, 0.384, 18.391], [1.083, 0.229, 23.736], [6.337, 5.432, 21.774], [6.338, 2.71, 21.974], [2.834, 9.435, 23.362], [0.612, 1.208, 15.479], [4.323, 9.44, 19.44], [1.365, 4.519, 17.649], [7.799, 2.086, 11.121], [5.842, 5.917, 15.015], [2.785, 7.487, 14.139], [10.223, 9.026, 19.881], [0.048, 3.671, 15.87], [6.106, 7.714, 18.105], [1.26, 8.272, 12.208], [1.233, 4.18, 14.172], [6.814, 7.91, 14.332], [5.087, 9.735, 17.105], [6.829, 1.544, 14.721], [5.6, 3.938, 19.118], [7.992, 7.909, 16.153], [3.774, 6.461, 16.107], [2.743, 3.444, 19.242], [6.958, 10.054, 15.567], [7.66, 3.864, 14.786]]}, "notes_on_the_results": {"known_limit": "Where our DFT code holds a lanthanide's 4f shell in the core, it uses pslibrary's PAW files with an added f projector. That projector was set by agreement with VASP, so a repeat in VASP isn't wholly independent. "}, "run_times": ["melt and quench of 2 cells with the learned potential PET-MAD, 64 runs (164 atoms): 3,923 to 6,856 s each on 4 vCPUs (AMD EPYC).", "r²SCAN relaxation in VASP, 127 runs (164 atoms): 1,276 to 7,498 s each on 16 vCPUs (AMD EPYC, Intel Xeon).", "HSE06 single point in VASP, 4 runs (164 atoms): 1,474 to 2,266 s each on 16 vCPUs (AMD EPYC)."]}